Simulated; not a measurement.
{"formula": "Li8PoO6", "space_group": "R-3", "property": "orbital make-up of the electronic states", "method": {"name": "r²SCAN, with Löwdin's projections of the states", "program": "our DFT code", "known_error": "In our tests on 61 crystals, our DFT code and VASP agreed within 0.05 eV on a centre and 1 point on a share nine times in ten, but another choice of orbitals often changes a share by 10 to 60% of itself, and typically moves a centre by 0.1 eV, or by 0.3 for an early metal's d and 0.7 for a metal's p."}, "notes": ["Our DFT code projects the states on free atoms' orbitals, made orthogonal by Löwdin's method, and our own script averages over energy, so counts and shares are approximate.", "A shell's centre is the mean energy of the middle 80% of its filled states, over all its element's atoms, and its marks are the means around their 10% and 90% points. Its count includes its share of the bonds, so a formally empty shell has one too.", "What a shell has below the lowest energy that is counted, as in the 2s bands of N, O and F, is left out, so its count can be short.", "Energies are from the valence-band top, and states are counted down to −12 eV. A shell may have gaps between its marks, so its centre is a mean and needn't be a level. Weight in a distant band can pull a mark far out, and the centre too.", "The shares of the highest filled and the lowest empty state are means over any states that are degenerate with them. Those within 0.3 eV can differ, since a flatter band nearby can outweigh that state.", "The rest of the states lies in shells that aren't named, such as most elements' outer s, or in no orbital, as between the atoms. Most metals' empty p shells aren't projected on, so their neighbours' counts and shares take in part of that weight.", "These states are calculated without spin–orbit coupling, which would split Po 6p.", "The remaining notes are on the crystal's structure and ground state.", "Nearly all the compounds of Po from which the hull is built are copies of like elements' compounds, so a missing competing phase is likelier than usual.", "Without spin–orbit coupling, the gap in r²SCAN of a compound of Pb, Bi or Po can be far wider than the real one, as it is in PbTe and Bi₂Te₃.", "With spin–orbit coupling a gap in r²SCAN is usually too narrow, so it needn't be nearer the real one than the gap without."], "values": {"filled_shells": {"Po 6p": {"electrons_per_atom": 1.8, "centre_eV": -4.87, "lower_mark_eV": -5.1, "upper_mark_eV": -4.4}, "O 2p": {"electrons_per_atom": 5.3, "centre_eV": -2.49, "lower_mark_eV": -4.5, "upper_mark_eV": -1.4}}, "shares_within_0.3_eV_of_the_valence_band_top_percent": {"O 2p": 80, "the rest": 19}, "shares_within_0.3_eV_of_the_conduction_band_bottom_percent": {"Po 6p": 52, "O 2p": 22, "the rest": 26}, "shares_of_the_highest_filled_state_percent": {"O 2p": 81, "the rest": 19}, "shares_of_the_lowest_empty_state_percent": {"Po 6p": 54, "O 2p": 20, "the rest": 25}}, "structure": {"cell": {"a": 5.584, "c": 16.013}, "sites": [["Li", "6c", 0, 0, 0.3563], ["Li", "18f", 0.018, 0.311, 0.2103], ["Po", "3a", 0, 0, 0], ["O", "18f", 0.0042, 0.3546, 0.7528]], "relaxed_in": "r²SCAN", "starting_structure": "a guess, made by putting other elements into another crystal's structure, with its cell estimated from like compounds, by learned potentials and a fit to DFT's volumes"}, "ground_state": {"method": "r²SCAN", "program": "our DFT code", "energy_above_hull_meV_per_atom": 17, "magnetic_order": "none"}, "run_times": {"this_property": ["Our DFT code, r²SCAN single point with density of states (15 atoms, 6×6×6 k-mesh, 12×12×12 k-mesh for the density of states): 17 s on 16 vCPUs (Intel Xeon)."]}}